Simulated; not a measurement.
{"formula": "Cs2PtBrCl5", "space_group": "I4mm", "property": "band gap under pressure", "method": {"name": "r²SCAN+rVV10, from cells of slightly less and more volume with the shape and atoms relaxed, at 0 K", "program": "dft", "known_error": "In our tests of r²SCAN on nine mostly stiff crystals without moments, the gap's dE/d ln V was on average 1.0 eV from the measured one and its dE/dP 7 meV per GPa, though a soft crystal's error per GPa can be many times that."}, "notes": ["The slopes leave out spin–orbit coupling, which can change them.", "The remaining notes are on the crystal's structure and ground state.", "In our tests on compounds of Rh, Ir, Pd, Pt or Au with oxygen or a halogen, the gap in r²SCAN+rVV10 was typically 30 to 50% narrower than HSE06's, which may itself be too wide.", "With spin–orbit coupling a gap in r²SCAN+rVV10 is usually too narrow, so it needn't be nearer the real one than the gap without."], "values": {"gap_slope_with_pressure_meV_per_GPa": -129, "gap_slope_with_log_volume_eV": 2.05, "least_direct_gap_slope_with_log_volume_eV": 2.05, "hydrostatic_bulk_modulus_GPa": 15.9}, "structure": {"cell": {"a": 7.295, "c": 10.033}, "sites": [["Cs", "4b", 0, 0.5, 0], ["Pt", "2a", 0, 0, 0.2499], ["Br", "2a", 0, 0, 0.0034], ["Cl", "2a", 0, 0, 0.4844], ["Cl", "8c", 0.2267, 0.2267, 0.25]], "relaxed_in": "r²SCAN+rVV10", "starting_structure": "a calculated one from the Alexandria database"}, "ground_state": {"method": "r²SCAN+rVV10", "program": "dft", "energy_above_hull_meV_per_atom": 3, "band_gap_eV": 1.95, "band_gap_with_spin_orbit_eV": 1.78, "magnetic_order": "none"}, "notes_on_the_results": {"notes": ["With 2% less and more volume (steps of 0.02 in ln V), and the shape and atoms relaxed, the pressure changes by +0.34 and −0.30 GPa, which is a bulk modulus of 15.9 GPa. Each 1% of volume changes a by 0.33% and c by 0.35%.", "The r²SCAN+rVV10 gap changes by −42 meV when squeezed and by +40 meV when stretched, so dE/d ln V is 2.05 eV and dE/dP is −129.2 meV per GPa.", "The gap stays direct, so the least direct gap has nearly the same slope."]}, "run_times": {"this_property": ["r²SCAN+rVV10 relaxation in a fixed cell, 5 runs (9 atoms, 144 k-points): from 6 s (1 step) to 24 s (5 steps) on 16 vCPUs (Intel Xeon), summing to 67 s.", "r²SCAN+rVV10 single point with band energies, 3 runs (9 atoms, bands at 32 k-points): from 21 s (45 k-points) to 26 s (75 k-points) on 4 vCPUs (Intel Xeon), summing to 69 s.", "Together these used 22 vCPU-minutes."]}}